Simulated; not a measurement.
{"formula": "YSc2Rh4Zn", "space_group": "R-3m", "property": "Bader charges", "method": {"name": "r²SCAN, with Bader's analysis of the density", "program": "our DFT code", "known_error": "In our tests on over 100 crystals, our DFT code's and VASP's mean charges of an element differed by 0.01 e in the median, and by about 0.3 e at most, in perchlorates, where our DFT code's match a calculation with all the electrons."}, "notes": ["Sites are numbered by element in the order of the structure's list, and are given only where an element's atoms differ by 0.05 e or more.", "A Bader charge is not an oxidation state: in a salt it's usually smaller, and in an alloy it also counts how the atoms share the space.", "Our own script averages the atoms' charges, and gives any maximum of the density on a bond between two like atoms of a non-metal or metalloid to those atoms.", "Electrons between the atoms, as in an electride, count as an atom's unless the density has a maximum there."], "values": {"mean_charges_e": {"Y": 1.59, "Sc": 1.57, "Rh": -1.24, "Zn": 0.22}, "charges_of_unlike_sites_e": {"Rh1": -1.12, "Rh2": -1.35}, "mean_basin_volumes_Å3": {"Y": 13.3, "Sc": 10.1, "Rh": 21.4, "Zn": 12.8}}, "structure": {"cell": {"a": 4.518, "c": 22.383}, "sites": [["Y", "3a", 0, 0, 0], ["Sc", "6c", 0, 0, 0.2413], ["Rh", "6c", 0, 0, 0.1263], ["Rh", "6c", 0, 0, 0.3803], ["Zn", "3b", 0, 0, 0.5]], "relaxed_in": "r²SCAN", "starting_structure": "a calculated one from the Alexandria database"}, "ground_state": {"method": "r²SCAN", "program": "our DFT code", "energy_above_hull_meV_per_atom": 42, "magnetic_order": "none"}, "run_times": {"this_property": ["Our DFT code, r²SCAN single point with Bader charges (8 atoms, 864 k-points): 22 s on 4 vCPUs (AMD EPYC)."]}}